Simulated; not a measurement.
{"material": "amorphous Ti₀.₉Zr₀.₁O₂ on GaP", "family": "amorphous insulators on silicon, germanium and other cubic channels", "design": {"channel": "GaP", "host": "Ti", "guest": "Zr", "share": 0.1, "nitrogen": 0}, "what": "one periodic stack of amorphous Ti₀.₉Zr₀.₁O₂ and GaP(001), with two interfaces", "formula": "Ga48Ti36Zr4O92P40", "method": "A stack is periodic, with two abrupt interfaces on GaP(001), and has no native oxide, interlayer, hydrogen or fixed charge. Both of the channel's faces end in Ga. The insulator has just enough extra anions to take the electrons of the faces' cut bonds. The insulator was melted and quenched between the faces by the learned potential PET-MAD, with every mass set to 25 u, under restraints that keep the channel whole, its back bonds free of anions, the anions apart and the film unpolarised. Then r²SCAN relaxed it for up to about eight steps at one k-point, with the channel's inner planes held, and lined up the two sides by the potentials at their atoms. The insulator's edges are medians over 6 cells of the glass alone, which PET-MAD quenched and r²SCAN relaxed. They are from PBE0 with 1/ε∞ of exact exchange, in one snapshot of PET-MAD's zero-point and 300 K vibrations. The channel's edges are HSE06's at r²SCAN's lattice, with the valence edge raised as spin–orbit coupling raises r²SCAN's. The code is our DFT code, but for the channel's lattice and spin–orbit shift and the glass's ε∞, which are VASP's.", "check_against_measurements": {"summary": "This method failed its check, against internal photoemission from one group on 12 channels and photoemission from seven groups on silicon. Between channels, a change in the insulator's conduction edge over the channel's valence edge was 0.68 eV off (root mean square), where 0.5 was allowed and predicting no change gives 0.70. A change of insulator was 0.69 eV off for electrons, against 0.64, and 0.87 for holes, against 0.92. Without silica, both were about twice as far off as predicting no change. Against internal photoemission, the conduction edges of insulators other than silica lay 0.5 eV too low on silicon, on average, and 0.5 eV too high on germanium. Barriers for holes were 0.7 eV too high on average, and Al₂O₃'s and HfO₂'s on silicon 0.9 to 2.3 eV too high. Nine of the alloy channels weren't compared, SiGe among them. The channel's gap, which the barrier for electrons subtracts, is unchecked, as are the density, the permittivity and the bonds.", "properties": {}}, "caveats": ["The potential feels no long-range field, and it sets where the ions near the interface end up, and so the interface's dipole. Melting eight pairs again in r²SCAN moved their mean barriers by up to 0.7 eV, and the standard errors leave that out.", "A stack has a gap if r²SCAN gives it over 0.3 eV at its one k-point. The others are averaged in, and the mean is unsound if they are the majority.", "By our own rule, a cell is partly crystallised if its cations' strongest Bragg peak is over half a perfect crystal's. Glassy ones have 0.15 to 0.4 of it, and some lie between.", "The hybrid's gaps of these glasses can miss those of real films by about 2 eV either way. Silica's is 9.9 eV against a measured 8.9 (Afanas'ev and Stesmans, 2000)."], "this_stack": {"electron_barrier_ev": 0.247, "hole_barrier_ev": 2.352, "r2scan_gap_at_one_k_point_ev": 1.645}, "mean_of_all_stacks": {"electron_barrier_ev": 0.185, "hole_barrier_ev": 2.413, "percent_with_a_gap": 100.0}, "partly_crystallised": false, "strongest_bragg_peak_of_the_cations": 0.345, "mean_atom_of_the_channel_faces": {"bonds_to_insulator_anions": 2.0, "bonds_to_insulator_cations": 0.188, "bonds_along_the_face": 0.0, "share_with_under_four_bonds": 0.0}, "largest_force_left_ev_angstrom": 0.145, "quench_ps": 14.4, "structure_from_learned_potential": {"lattice_angstrom": [[10.9, 0.0, 0.0], [0.0, 10.9, 0.0], [0.0, 0.0, 30.912]], "sites_fractional": [["Ga", 0.9578, 0.97, 0.4458], ["Ga", 0.2644, 0.2727, 0.4382], ["Ga", 0.9794, 0.4897, 0.4399], ["Ga", 0.2572, 0.7673, 0.4351], ["Ga", 0.4819, 0.9638, 0.4498], ["Ga", 0.7609, 0.2624, 0.4432], ["Ga", 0.4684, 0.5032, 0.4391], ["Ga", 0.7484, 0.748, 0.433], ["P", 0.126, 0.3844, 0.3956], ["P", 0.3789, 0.1187, 0.4029], ["P", 0.1135, 0.8827, 0.399], ["P", 0.366, 0.628, 0.3912], ["P", 0.6204, 0.3812, 0.402], ["P", 0.8655, 0.1184, 0.398], ["P", 0.6147, 0.8735, 0.3967], ["P", 0.87, 0.6167, 0.392], ["Ga", 0.9988, 0.2469, 0.3546], ["Ga", 0.2484, 0.0036, 0.355], ["Ga", 0.0003, 0.7488, 0.3529], ["Ga", 0.2462, 0.4995, 0.3498], ["Ga", 0.5002, 0.2464, 0.356], ["Ga", 0.7446, 0.9974, 0.3526], ["Ga", 0.4996, 0.7482, 0.351], ["Ga", 0.7429, 0.494, 0.3515], ["P", 0.125, 0.125, 0.3085], ["P", 0.375, 0.375, 0.3085], ["P", 0.125, 0.625, 0.3085], ["P", 0.375, 0.875, 0.3085], ["P", 0.625, 0.125, 0.3085], ["P", 0.875, 0.375, 0.3085], ["P", 0.625, 0.625, 0.3085], ["P", 0.875, 0.875, 0.3085], ["Ga", 0.0, 0.0, 0.2645], ["Ga", 0.25, 0.25, 0.2645], ["Ga", 0.0, 0.5, 0.2645], ["Ga", 0.25, 0.75, 0.2645], ["Ga", 0.5, 0.0, 0.2645], ["Ga", 0.75, 0.25, 0.2645], ["Ga", 0.5, 0.5, 0.2645], ["Ga", 0.75, 0.75, 0.2645], ["P", 0.125, 0.375, 0.2204], ["P", 0.375, 0.125, 0.2204], ["P", 0.125, 0.875, 0.2204], ["P", 0.375, 0.625, 0.2204], ["P", 0.625, 0.375, 0.2204], ["P", 0.875, 0.125, 0.2204], ["P", 0.625, 0.875, 0.2204], ["P", 0.875, 0.625, 0.2204], ["Ga", 0.0, 0.25, 0.1763], ["Ga", 0.25, 0.0, 0.1763], ["Ga", 0.0, 0.75, 0.1763], ["Ga", 0.25, 0.5, 0.1763], ["Ga", 0.5, 0.25, 0.1763], ["Ga", 0.75, 0.0, 0.1763], ["Ga", 0.5, 0.75, 0.1763], ["Ga", 0.75, 0.5, 0.1763], ["P", 0.125, 0.125, 0.1322], ["P", 0.375, 0.375, 0.1322], ["P", 0.125, 0.625, 0.1322], ["P", 0.375, 0.875, 0.1322], ["P", 0.625, 0.125, 0.1322], ["P", 0.875, 0.375, 0.1322], ["P", 0.625, 0.625, 0.1322], ["P", 0.875, 0.875, 0.1322], ["Ga", 0.0046, 0.996, 0.0856], ["Ga", 0.2557, 0.2458, 0.0873], ["Ga", 0.9998, 0.5023, 0.0908], ["Ga", 0.2524, 0.7476, 0.0852], ["Ga", 0.5049, 0.9966, 0.0886], ["Ga", 0.75, 0.2479, 0.0867], ["Ga", 0.5015, 0.4957, 0.0852], ["Ga", 0.7544, 0.7478, 0.0872], ["P", 0.1265, 0.3807, 0.0497], ["P", 0.3859, 0.117, 0.0428], ["P", 0.1233, 0.8662, 0.038], ["P", 0.3847, 0.6254, 0.0398], ["P", 0.6218, 0.3626, 0.039], ["P", 0.8816, 0.128, 0.0422], ["P", 0.6317, 0.875, 0.0429], ["P", 0.885, 0.6262, 0.0444], ["Ga", 0.9906, 0.2809, 0.0042], ["Ga", 0.2737, 0.9759, 0.9998], ["Ga", 0.0162, 0.72, 0.9912], ["Ga", 0.2403, 0.5049, 0.0019], ["Ga", 0.5193, 0.2125, 0.9912], ["Ga", 0.7538, 0.0041, 0.9998], ["Ga", 0.5058, 0.764, 0.9957], ["Ga", 0.7679, 0.4872, 0.0053], ["O", 0.5484, 0.3975, 0.7265], ["O", 0.0964, 0.4471, 0.8869], ["Ti", 0.6735, 0.6339, 0.9139], ["O", 0.0031, 0.6624, 0.8438], ["Ti", 0.3434, 0.6921, 0.5175], ["Ti", 0.1026, 0.3513, 0.7454], ["O", 0.2507, 0.2513, 0.8825], ["O", 0.7441, 0.9879, 0.8861], ["O", 0.3717, 0.382, 0.4683], ["O", 0.3183, 0.5436, 0.5468], ["Ti", 0.851, 0.1466, 0.7483], ["Ti", 0.4252, 0.5813, 0.8492], ["O", 0.3109, 0.7874, 0.5673], ["Ti", 0.867, 0.8713, 0.905], ["Zr", 0.1286, 0.6488, 0.9015], ["O", 0.8743, 0.3326, 0.8473], ["Ti", 0.3723, 0.661, 0.7122], ["O", 0.842, 0.915, 0.961], ["O", 0.8529, 0.1974, 0.919], ["Ti", 0.5913, 0.2448, 0.7569], ["O", 0.966, 0.6366, 0.7642], ["O", 0.3341, 0.1415, 0.6289], ["Ti", 0.3918, 0.4062, 0.5307], ["O", 0.442, 0.1917, 0.778], ["Zr", 0.4451, 0.2381, 0.8738], ["O", 0.7201, 0.7264, 0.7659], ["O", 0.3738, 0.8472, 0.4689], ["O", 0.9709, 0.8099, 0.5429], ["O", 0.2291, 0.2492, 0.7199], ["Ti", 0.4996, 0.1802, 0.6296], ["Ti", 0.1608, 0.2149, 0.5794], ["O", 0.3721, 0.8582, 0.9728], ["O", 0.5527, 0.3304, 0.644], ["O", 0.081, 0.047, 0.6743], ["O", 0.4476, 0.2322, 0.9367], ["O", 0.6352, 0.2609, 0.875], ["O", 0.8595, 0.0027, 0.7189], ["Zr", 0.0267, 0.6435, 0.6997], ["Ti", 0.8572, 0.6814, 0.8081], ["O", 0.3294, 0.6135, 0.914], ["O", 0.0807, 0.4677, 0.7061], ["O", 0.9678, 0.6143, 0.639], ["Ti", 0.7156, 0.9052, 0.7648], ["O", 0.5937, 0.9087, 0.802], ["Ti", 0.1239, 0.6379, 0.7971], ["O", 0.5386, 0.1008, 0.6818], ["O", 0.7186, 0.6639, 0.4843], ["O", 0.2375, 0.5933, 0.84], ["O", 0.991, 0.9388, 0.8695], ["O", 0.1495, 0.2189, 0.4758], ["O", 0.1304, 0.8166, 0.7941], ["O", 0.7525, 0.5451, 0.811], ["O", 0.9783, 0.5879, 0.488], ["O", 0.4606, 0.8877, 0.6391], ["O", 0.9105, 0.3418, 0.4607], ["Ti", 0.6671, 0.0922, 0.5326], ["Ti", 0.7333, 0.4044, 0.8498], ["Ti", 0.8838, 0.6997, 0.5115], ["O", 0.545, 0.7412, 0.937], ["O", 0.8855, 0.3947, 0.9769], ["O", 0.778, 0.4345, 0.6348], ["Ti", 0.2103, 0.1493, 0.6705], ["O", 0.5669, 0.5423, 0.878], ["Ti", 0.4736, 0.9509, 0.6922], ["O", 0.8684, 0.8598, 0.7976], ["O", 0.0973, 0.0605, 0.5732], ["O", 0.9202, 0.0955, 0.7998], ["O", 0.7292, 0.2113, 0.4977], ["O", 0.535, 0.635, 0.7173], ["O", 0.5735, 0.1393, 0.5794], ["Ti", 0.3676, 0.7721, 0.9163], ["O", 0.4841, 0.5857, 0.7954], ["O", 0.3345, 0.9708, 0.793], ["Ti", 0.4517, 0.9268, 0.8307], ["O", 0.3524, 0.6585, 0.6537], ["O", 0.9695, 0.0577, 0.4962], ["O", 0.0333, 0.288, 0.5489], ["O", 0.9662, 0.267, 0.7396], ["O", 0.7877, 0.6105, 0.557], ["Ti", 0.969, 0.9244, 0.6792], ["O", 0.9301, 0.9161, 0.6237], ["Ti", 0.9557, 0.9632, 0.5665], ["O", 0.1307, 0.0267, 0.7657], ["Ti", 0.6172, 0.5936, 0.5306], ["O", 0.4608, 0.0568, 0.8665], ["O", 0.0683, 0.2695, 0.9505], ["O", 0.2018, 0.253, 0.8009], ["Zr", 0.9359, 0.3624, 0.9109], ["O", 0.2129, 0.8118, 0.9017], ["O", 0.6285, 0.8757, 0.7117], ["Ti", 0.6775, 0.3872, 0.6802], ["O", 0.7896, 0.4843, 0.9003], ["O", 0.7986, 0.0122, 0.5557], ["O", 0.8704, 0.765, 0.6974], ["O", 0.3791, 0.4076, 0.8455], ["O", 0.2961, 0.3707, 0.9735], ["O", 0.1329, 0.2595, 0.6337], ["Ti", 0.0006, 0.2249, 0.4973], ["O", 0.6994, 0.5974, 0.9689], ["Ti", 0.2362, 0.2426, 0.9428], ["Ti", 0.2825, 0.1382, 0.7672], ["O", 0.3736, 0.8229, 0.7249], ["O", 0.8718, 0.831, 0.4633], ["O", 0.3092, 0.2847, 0.555], ["O", 0.6899, 0.1038, 0.769], ["O", 0.2179, 0.6734, 0.4826], ["O", 0.7752, 0.7388, 0.8813], ["O", 0.6464, 0.1087, 0.9674], ["O", 0.4292, 0.7734, 0.8577], ["O", 0.3144, 0.0333, 0.7116], ["Ti", 0.2055, 0.3906, 0.8425], ["O", 0.5306, 0.6914, 0.5666], ["O", 0.698, 0.6777, 0.6424], ["O", 0.7366, 0.5341, 0.7151], ["O", 0.4848, 0.6091, 0.4865], ["O", 0.1097, 0.4563, 0.795], ["O", 0.1325, 0.6019, 0.9699], ["Ti", 0.6191, 0.524, 0.7634], ["O", 0.9817, 0.74, 0.9325], ["O", 0.5607, 0.4393, 0.5396], ["O", 0.1042, 0.8217, 0.7014], ["O", 0.2361, 0.0868, 0.9587], ["O", 0.636, 0.3596, 0.7969], ["O", 0.2184, 0.6411, 0.7425], ["Ti", 0.0039, 0.9582, 0.8122], ["Ti", 0.2126, 0.8877, 0.7471], ["Ti", 0.711, 0.1316, 0.9088], ["O", 0.7326, 0.2599, 0.7126], ["Ti", 0.8186, 0.5842, 0.6167], ["O", 0.5738, 0.0062, 0.4957], ["Ti", 0.4182, 0.7496, 0.6083], ["Ti", 0.708, 0.7085, 0.7003]]}, "structure_after_r2scan": {"lattice_angstrom": [[10.9, 0.0, 0.0], [0.0, 10.9, 0.0], [0.0, 0.0, 30.912]], "sites_fractional": [["Ga", 0.962, 0.973, 0.4492], ["Ga", 0.2731, 0.2716, 0.4383], ["Ga", 0.9824, 0.4895, 0.4445], ["Ga", 0.2599, 0.7639, 0.4334], ["Ga", 0.4836, 0.9605, 0.4506], ["Ga", 0.7672, 0.263, 0.4452], ["Ga", 0.4718, 0.4977, 0.4403], ["Ga", 0.7545, 0.7503, 0.4342], ["P", 0.1293, 0.386, 0.398], ["P", 0.3845, 0.1177, 0.4026], ["P", 0.1151, 0.8842, 0.4002], ["P", 0.3707, 0.6247, 0.3913], ["P", 0.6261, 0.3812, 0.4026], ["P", 0.8688, 0.1187, 0.3997], ["P", 0.6182, 0.8735, 0.3976], ["P", 0.8744, 0.615, 0.3943], ["Ga", 0.0011, 0.2486, 0.3556], ["Ga", 0.25, 0.0043, 0.3552], ["Ga", 0.0013, 0.7497, 0.3536], ["Ga", 0.2466, 0.4996, 0.3501], ["Ga", 0.5034, 0.2475, 0.3559], ["Ga", 0.7467, 0.9994, 0.3532], ["Ga", 0.5017, 0.7493, 0.3512], ["Ga", 0.7454, 0.4964, 0.352], ["P", 0.125, 0.125, 0.3085], ["P", 0.375, 0.375, 0.3085], ["P", 0.125, 0.625, 0.3085], ["P", 0.375, 0.875, 0.3085], ["P", 0.625, 0.125, 0.3085], ["P", 0.875, 0.375, 0.3085], ["P", 0.625, 0.625, 0.3085], ["P", 0.875, 0.875, 0.3085], ["Ga", 0.0, 0.0, 0.2645], ["Ga", 0.25, 0.25, 0.2645], ["Ga", 0.0, 0.5, 0.2645], ["Ga", 0.25, 0.75, 0.2645], ["Ga", 0.5, 0.0, 0.2645], ["Ga", 0.75, 0.25, 0.2645], ["Ga", 0.5, 0.5, 0.2645], ["Ga", 0.75, 0.75, 0.2645], ["P", 0.125, 0.375, 0.2204], ["P", 0.375, 0.125, 0.2204], ["P", 0.125, 0.875, 0.2204], ["P", 0.375, 0.625, 0.2204], ["P", 0.625, 0.375, 0.2204], ["P", 0.875, 0.125, 0.2204], ["P", 0.625, 0.875, 0.2204], ["P", 0.875, 0.625, 0.2204], ["Ga", 0.0, 0.25, 0.1763], ["Ga", 0.25, 0.0, 0.1763], ["Ga", 0.0, 0.75, 0.1763], ["Ga", 0.25, 0.5, 0.1763], ["Ga", 0.5, 0.25, 0.1763], ["Ga", 0.75, 0.0, 0.1763], ["Ga", 0.5, 0.75, 0.1763], ["Ga", 0.75, 0.5, 0.1763], ["P", 0.125, 0.125, 0.1322], ["P", 0.375, 0.375, 0.1322], ["P", 0.125, 0.625, 0.1322], ["P", 0.375, 0.875, 0.1322], ["P", 0.625, 0.125, 0.1322], ["P", 0.875, 0.375, 0.1322], ["P", 0.625, 0.625, 0.1322], ["P", 0.875, 0.875, 0.1322], ["Ga", 0.0018, 0.9984, 0.0861], ["Ga", 0.2526, 0.2485, 0.0877], ["Ga", 0.997, 0.5046, 0.0908], ["Ga", 0.251, 0.7489, 0.0856], ["Ga", 0.5026, 0.9986, 0.0887], ["Ga", 0.7474, 0.2504, 0.087], ["Ga", 0.4995, 0.4977, 0.0856], ["Ga", 0.7512, 0.751, 0.0876], ["P", 0.1232, 0.3833, 0.0495], ["P", 0.382, 0.1203, 0.0437], ["P", 0.1198, 0.868, 0.0392], ["P", 0.3823, 0.6279, 0.0397], ["P", 0.6171, 0.3644, 0.0394], ["P", 0.8791, 0.1318, 0.0425], ["P", 0.6278, 0.8776, 0.043], ["P", 0.8801, 0.6287, 0.0447], ["Ga", 0.9834, 0.2871, 0.0042], ["Ga", 0.2679, 0.9811, 0.0015], ["Ga", 0.0108, 0.7248, 0.9926], ["Ga", 0.236, 0.509, 0.0022], ["Ga", 0.5105, 0.2174, 0.9914], ["Ga", 0.7469, 0.0114, 0.001], ["Ga", 0.5025, 0.7662, 0.9955], ["Ga", 0.7582, 0.4937, 0.0056], ["O", 0.524, 0.423, 0.73], ["O", 0.0861, 0.4558, 0.8876], ["Ti", 0.6615, 0.6425, 0.9153], ["O", 0.9922, 0.6718, 0.8473], ["Ti", 0.3422, 0.6918, 0.5147], ["Ti", 0.0763, 0.3666, 0.7479], ["O", 0.2431, 0.2582, 0.8834], ["O", 0.7329, 0.9927, 0.8885], ["O", 0.3786, 0.3764, 0.4718], ["O", 0.3222, 0.5416, 0.5464], ["Ti", 0.824, 0.1683, 0.7586], ["Ti", 0.4087, 0.597, 0.8519], ["O", 0.2961, 0.784, 0.564], ["Ti", 0.8566, 0.8777, 0.9069], ["Zr", 0.1237, 0.661, 0.9038], ["O", 0.8596, 0.3452, 0.8483], ["Ti", 0.3454, 0.6718, 0.7093], ["O", 0.834, 0.9193, 0.9627], ["O", 0.8459, 0.2026, 0.9199], ["Ti", 0.5655, 0.2788, 0.7631], ["O", 0.9478, 0.6479, 0.7689], ["O", 0.2879, 0.1327, 0.6291], ["Ti", 0.3984, 0.4042, 0.5343], ["O", 0.4213, 0.2055, 0.7804], ["Zr", 0.4354, 0.2491, 0.8738], ["O", 0.6878, 0.7268, 0.7682], ["O", 0.3745, 0.8423, 0.4692], ["O", 0.9553, 0.8193, 0.5489], ["O", 0.1998, 0.261, 0.7229], ["Ti", 0.4529, 0.2028, 0.6206], ["Ti", 0.1644, 0.2173, 0.5875], ["O", 0.3692, 0.8665, 0.9741], ["O", 0.5135, 0.3411, 0.6451], ["O", 0.0343, 0.074, 0.685], ["O", 0.4378, 0.2315, 0.9366], ["O", 0.6244, 0.2726, 0.8784], ["O", 0.8129, 0.0178, 0.7276], ["Zr", 0.998, 0.6605, 0.7046], ["Ti", 0.8436, 0.6924, 0.8163], ["O", 0.3273, 0.6333, 0.914], ["O", 0.0557, 0.4839, 0.7094], ["O", 0.9383, 0.6274, 0.6447], ["Ti", 0.7084, 0.8924, 0.7599], ["O", 0.5936, 0.947, 0.7957], ["Ti", 0.1087, 0.6509, 0.7991], ["O", 0.4999, 0.1061, 0.6697], ["O", 0.7181, 0.6751, 0.487], ["O", 0.2247, 0.6137, 0.8419], ["O", 0.9804, 0.9444, 0.8723], ["O", 0.1645, 0.2007, 0.4747], ["O", 0.1159, 0.8278, 0.7962], ["O", 0.7406, 0.5572, 0.8138], ["O", 0.9744, 0.5906, 0.4923], ["O", 0.4403, 0.8844, 0.6354], ["O", 0.9187, 0.3367, 0.4653], ["Ti", 0.6535, 0.1018, 0.5331], ["Ti", 0.7169, 0.4154, 0.8519], ["Ti", 0.8805, 0.7052, 0.5147], ["O", 0.542, 0.7569, 0.9363], ["O", 0.8769, 0.4016, 0.9773], ["O", 0.7509, 0.4357, 0.6379], ["Ti", 0.1748, 0.156, 0.6751], ["O", 0.5538, 0.5574, 0.8795], ["Ti", 0.4543, 0.959, 0.687], ["O", 0.8545, 0.8626, 0.7994], ["O", 0.0789, 0.0721, 0.5799], ["O", 0.9085, 0.1011, 0.8041], ["O", 0.7046, 0.2201, 0.4972], ["O", 0.5092, 0.6523, 0.7165], ["O", 0.5518, 0.1542, 0.5778], ["Ti", 0.3614, 0.7949, 0.916], ["O", 0.4624, 0.6142, 0.7971], ["O", 0.3269, 0.976, 0.7908], ["Ti", 0.4507, 0.9431, 0.8268], ["O", 0.3275, 0.6591, 0.6518], ["O", 0.9705, 0.0608, 0.5002], ["O", 0.0673, 0.3006, 0.5471], ["O", 0.9309, 0.2935, 0.748], ["O", 0.7806, 0.6115, 0.559], ["Ti", 0.9291, 0.943, 0.6854], ["O", 0.906, 0.9328, 0.6293], ["Ti", 0.9402, 0.9747, 0.5711], ["O", 0.1166, 0.0372, 0.7711], ["Ti", 0.6136, 0.6014, 0.5312], ["O", 0.4518, 0.0686, 0.8641], ["O", 0.0601, 0.2792, 0.9502], ["O", 0.1827, 0.2614, 0.8039], ["Zr", 0.9243, 0.3699, 0.9116], ["O", 0.203, 0.8264, 0.905], ["O", 0.6015, 0.8824, 0.7088], ["Ti", 0.6396, 0.3929, 0.6816], ["O", 0.7739, 0.4907, 0.9028], ["O", 0.789, 0.033, 0.5585], ["O", 0.8353, 0.7854, 0.7039], ["O", 0.3634, 0.4241, 0.8481], ["O", 0.2913, 0.3768, 0.9725], ["O", 0.1097, 0.2742, 0.6374], ["Ti", 0.0211, 0.2235, 0.4991], ["O", 0.6786, 0.6037, 0.9714], ["Ti", 0.2277, 0.2472, 0.9435], ["Ti", 0.2612, 0.1481, 0.7686], ["O", 0.3437, 0.8357, 0.7189], ["O", 0.8756, 0.8336, 0.4658], ["O", 0.3344, 0.2879, 0.5705], ["O", 0.685, 0.1856, 0.7896], ["O", 0.2182, 0.6652, 0.4802], ["O", 0.7682, 0.743, 0.8803], ["O", 0.6414, 0.1171, 0.9685], ["O", 0.4238, 0.7965, 0.8578], ["O", 0.2841, 0.0469, 0.7126], ["Ti", 0.193, 0.3975, 0.8441], ["O", 0.5212, 0.6966, 0.5664], ["O", 0.678, 0.6824, 0.6407], ["O", 0.7116, 0.5463, 0.7151], ["O", 0.4872, 0.6092, 0.486], ["O", 0.1036, 0.4706, 0.7961], ["O", 0.1294, 0.6095, 0.9706], ["Ti", 0.5988, 0.5526, 0.768], ["O", 0.972, 0.744, 0.9341], ["O", 0.562, 0.4454, 0.5425], ["O", 0.069, 0.8429, 0.7054], ["O", 0.223, 0.0928, 0.9614], ["O", 0.5924, 0.4008, 0.8039], ["O", 0.194, 0.6615, 0.7419], ["Ti", 0.9912, 0.9639, 0.815], ["Ti", 0.1944, 0.8977, 0.7473], ["Ti", 0.7022, 0.1397, 0.9099], ["O", 0.6879, 0.264, 0.7137], ["Ti", 0.7991, 0.582, 0.6186], ["O", 0.5696, 0.0011, 0.4984], ["Ti", 0.3992, 0.7471, 0.6058], ["Ti", 0.675, 0.709, 0.6977]]}, "definitions": "The barrier for holes is the channel's valence edge less the insulator's, and that for electrons is the insulator's conduction edge less the channel's. By our own rule, the glass's valence edge passes over one filled level for every 20 anions, which in oxides usually puts it 0.2 to 0.7 eV under the highest, and with nitrogen can put it further. Its conduction edge passes over up to as many empty levels that are spread over fewer than ten atoms.", "run_times": ["r²SCAN and HSE06 on the channel's crystal in our DFT code (8 atoms): 15 s on 16 vCPUs (AMD EPYC).", "melt, quench and vibrations of the glass with PET-MAD, 6 runs (102 atoms): 1,871 to 3,181 s each on 4 vCPUs (AMD EPYC).", "r²SCAN relaxation of the glass in our DFT code, 6 runs (102 atoms): 281 to 571 s each on 16 vCPUs (AMD EPYC, Intel Xeon).", "levels of the glass in our DFT code, once with HSE06 and twice with dielectric-dependent PBE0, 6 runs (102 atoms): 290 to 470 s each on 16 vCPUs (AMD EPYC, Intel Xeon).", "melt and quench of the insulator on the channel with PET-MAD, 10 runs (220 atoms): 668 to 1,738 s each on 16 vCPUs (AMD EPYC, Intel Xeon).", "r²SCAN relaxation of the stack in our DFT code, 10 runs (220 atoms): 208 to 366 s each on 16 vCPUs (Intel Xeon)."]}